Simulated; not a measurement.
{"formula": "CsSF5", "space_group": "P2_1/m", "property": "orbital make-up of the electronic states", "method": {"name": "r²SCAN, with Löwdin's projections of the states", "program": "our DFT code", "known_error": "In our tests on 61 crystals, our DFT code and VASP agreed within 0.05 eV on a centre and 1 point on a share nine times in ten, but another choice of orbitals often changes a share by 10 to 60% of itself, and typically moves a centre by 0.1 eV, or by 0.3 for an early metal's d and 0.7 for a metal's p."}, "notes": ["Our DFT code projects the states on free atoms' orbitals, made orthogonal by Löwdin's method, and our own script averages over energy, so counts and shares are approximate.", "A shell's centre is the mean energy of the middle 80% of its filled states, over all its element's atoms, and its marks are the means around their 10% and 90% points. Its count includes its share of the bonds, so a formally empty shell has one too.", "What a shell has below the lowest energy that is counted, as in the 2s bands of N, O and F, is left out, so its count can be short.", "Energies are from the valence-band top, and states are counted down to −12 eV, or −17 for Cs 5p. A shell may have gaps between its marks, so its centre is a mean and needn't be a level. Weight in a distant band can pull a mark far out, and the centre too.", "The shares of the highest filled and the lowest empty state are means over any states that are degenerate with them. Those within 0.3 eV can differ, since a flatter band nearby can outweigh that state.", "The rest of the states lies in shells that aren't named, such as most elements' outer s, or in no orbital, as between the atoms. Most metals' empty p shells aren't projected on, so their neighbours' counts and shares take in part of that weight.", "The empty d shell of Cs isn't projected on, so the other atoms' shares take in part of that weight.", "These states are calculated without spin–orbit coupling, which would split Cs 5p.", "The remaining notes are on the crystal's structure and ground state.", "The gap of a halide in r²SCAN is typically 25 to 35% too narrow, by our tests."], "values": {"filled_shells": {"Cs 5p": {"electrons_per_atom": 6.0, "centre_eV": -5.57, "lower_mark_eV": -5.9, "upper_mark_eV": -4.2}, "S 3p": {"electrons_per_atom": 1.8, "centre_eV": -6.23, "lower_mark_eV": -7.5, "upper_mark_eV": -0.1}, "F 2p": {"electrons_per_atom": 5.4, "centre_eV": -3.66, "lower_mark_eV": -7.1, "upper_mark_eV": -1.9}}, "shares_within_0.3_eV_of_the_valence_band_top_percent": {"F 2p": 59, "S 3p": 16, "the rest": 24}, "shares_within_0.3_eV_of_the_conduction_band_bottom_percent": {"S 3p": 45, "F 2p": 29, "the rest": 26}, "shares_of_the_highest_filled_state_percent": {"F 2p": 59, "S 3p": 18, "the rest": 23}, "shares_of_the_lowest_empty_state_percent": {"S 3p": 43, "F 2p": 29, "the rest": 28}}, "structure": {"cell": {"a": 5.216, "b": 6.44, "c": 8.11, "beta": 106.37}, "sites": [["Cs", "2e", 0.1769, 0.25, 0.2967], ["S", "2e", 0.3102, 0.25, 0.8122], ["F", "2e", 1.0001, 0.25, 0.7029], ["F", "4f", 0.2212, 0.0643, 0.9362], ["F", "4f", 0.3381, 0.0512, 0.6624]], "relaxed_in": "r²SCAN", "starting_structure": "a calculated one from the Alexandria database"}, "ground_state": {"method": "r²SCAN", "program": "our DFT code", "energy_above_hull_meV_per_atom": 0, "magnetic_order": "none"}, "notes_on_the_results": {"notes": ["The highest energy at which Cs 5p holds most of the states is −5.42 eV, and the next band begins 0.60 eV above that."]}, "run_times": {"this_property": ["Our DFT code, r²SCAN single point with density of states (14 atoms, 80 k-points, 693-point k-mesh for the density of states): 32 s on 16 vCPUs (Intel Xeon)."]}}